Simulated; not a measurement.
{"formula": "TbNiSb", "space_group": "F-43m", "property": "Seebeck coefficient against doping and temperature", "of": {"carriers": "electrons"}, "method": {"name": "Boltzmann equation at a constant relaxation time, on r²SCAN's bands with spin–orbit coupling", "program": "VASP 6.6.1 and BoltzTraP2 26.3.1", "known_error": "In our tests on 18 doped crystals with gaps under 1 eV in r²SCAN, it missed 76 measured coefficients by 24 μV/K in the median, and nine in ten by under 100."}, "notes": ["The bands are VASP's, with its own PAW files, since our DFT code can't give spin–orbit coupling with the PAW files that we made to hold 4f in the core. So their gap without the coupling can differ from the ground state's.", "BoltzTraP2 interpolated the bands from 197 k-points that symmetry leaves distinct, and misses further points near the edges by about 2 meV.", "In an intermetallic compound of a transition metal, HSE06 can make the gap far too wide.", "The undoped values hang on the gap, and the coefficient above all on the assumption that electrons and holes have the same relaxation time. At 300 K they hold only for a perfect crystal, since a real one's defects can outnumber so few carriers.", "Each mass is that of one parabolic band with as many electrons and the same conductivity or Seebeck coefficient. Those are of the electrons alone, and count the undoped crystal's own among them.", "While one sign of carrier conducts, the coefficient depends on how the relaxation time changes with energy, and not on its length. The second set of values has scattering in proportion to the density of states, which in doped crystals missed measurements by more, nearly always falling short, and sometimes had the wrong sign.", "Doping only moves the Fermi level in the static crystal's bands, which is crude at 10²¹ per cm³. Phonon drag and polarons are left out, and whether the crystal can be so doped or so heated isn't calculated.", "The remaining notes are on the crystal's structure and ground state.", "Tb is calculated as trivalent, with its 4f electrons held in the core, so their moment and levels are left out. Its PAW file is pslibrary's, regenerated with an added f projector that was set by agreement with VASP.", "The ground state's values with spin–orbit coupling are our DFT code's without it, plus the changes that VASP finds in r²SCAN, since our DFT code can't add it with our PAW files that hold 4f electrons in the core."], "caution": "Some of these results are doubtful; see the notes after them.", "values": {"net_doping_per_cm3": [1e+18, 1e+19, 1e+20, 1e+21], "seebeck_coefficient_microvolt_per_K": {"300 K": [-613, -416, -220, -62], "600 K": [-47, -415, -293, -112], "900 K": [11, -88, -308, -148]}, "seebeck_coefficient_with_scattering_by_density_of_states_microvolt_per_K": {"300 K": [-583, -388, -196, -50], "600 K": [235, -251, -266, -93], "900 K": [166, 107, -237, -125]}, "conductivity_over_relaxation_time_1e18_per_ohm_m_s": {"300 K": [0.042, 0.42, 4.2, 44], "600 K": [0.23, 0.48, 4.3, 44], "900 K": [1.6, 1.7, 4.6, 44]}, "undoped_seebeck_coefficient_microvolt_per_K": {"300 K": 143, "600 K": 58, "900 K": 22}, "undoped_seebeck_coefficient_with_scattering_by_density_of_states_microvolt_per_K": {"300 K": 591, "600 K": 284, "900 K": 172}, "undoped_conductivity_over_relaxation_time_1e18_per_ohm_m_s": {"300 K": 0.0015, "600 K": 0.24, "900 K": 1.6}, "undoped_carriers_of_each_sign_per_cm3": {"300 K": 1.3e+16, "600 K": 2.2e+18, "900 K": 1.6e+19}, "fermi_level_above_the_conduction_band_bottom_eV": {"300 K": [-0.12, -0.06, 0.0, 0.15], "600 K": [-0.24, -0.17, -0.05, 0.14], "900 K": [-0.26, -0.24, -0.12, 0.12]}, "conductivity_mass_in_electron_masses": {"300 K": [0.68, 0.68, 0.67, 0.64], "600 K": [0.66, 0.66, 0.65, 0.64], "900 K": [0.65, 0.65, 0.65, 0.64]}, "seebeck_mass_in_electron_masses": {"300 K": [2.5, 2.5, 2.5, 2.1], "600 K": [2.3, 2.3, 2.3, 2.1], "900 K": [2.1, 2.1, 2.1, 2.0]}, "highest_power_factor_over_relaxation_time_1e10_W_per_m_K2_s": {"300 K": 23, "600 K": 58, "900 K": 97}, "doping_at_that_power_factor_per_cm3": {"300 K": 3e+20, "600 K": 6e+20, "900 K": 1e+21}, "seebeck_coefficient_at_that_power_factor_microvolt_per_K": {"300 K": -145, "600 K": -148, "900 K": -148}, "gap_of_these_bands_eV": 0.42}, "structure": {"cell": {"a": 6.333}, "sites": [["Tb", "4a", 0, 0, 0], ["Ni", "4c", 0.25, 0.25, 0.25], ["Sb", "4b", 0.5, 0.5, 0.5]], "relaxed_in": "r²SCAN", "starting_structure": "a measured one from the Crystallography Open Database"}, "ground_state": {"method": "r²SCAN", "program": "our DFT code", "energy_above_hull_meV_per_atom": 0, "magnetic_order_without_4f_moments": "none"}, "notes_on_the_results": {"notes": ["The undoped crystal's own electrons and holes change the coefficient by 10 μV/K or more up to 10¹⁹ per cm³ at 600 K and up to 10²⁰ at 900 K, and the second set's often at heavier doping and lower temperature too. Those values, of which some even have their sign reversed, hang on the gap, and on giving electrons and holes the same relaxation time. In our DFT code and without spin–orbit coupling, HSE06 gives these bands a gap of 0.47 eV.", "The bands have a gap of 0.42 eV, against a gap of 0.44 eV without spin–orbit coupling. The 4f electrons of Tb are held in the core. That leaves out their moments, which would scatter the carriers, and their levels, which may lie in the gap and trap them.", "Within 0.3 eV of their bottom, the conduction bands have minima at X (3 valleys). Valleys with a barrier of under 15 meV between them count as one.", "The highest power factor is sought among the dopings of 10¹⁷ to 10²¹ per cm³ that give the coefficient the carriers' own sign, and leave the Fermi level within 0.5 eV of the gap. At 900 K it is still rising at one of those limits.", "The remaining notes are on the crystal's structure and ground state.", "Learned potentials relaxed some other structures of this formula and put them higher, and DFT didn't calculate them, so one may still be lower.", "Without spin–orbit coupling, a narrow gap in r²SCAN of a compound of Sb, Te, Hg or Tl can be too wide as well as too narrow."]}, "run_times": {"this_property": ["VASP, r²SCAN single point, 2 runs (3 atoms): 28 s (4×4×4 k-mesh, light settings) and 34 s (7×7×7 k-mesh) on 4 vCPUs (AMD EPYC).", "VASP, r²SCAN single point with band energies (3 atoms, 7×7×7 k-mesh, bands at 99 k-points): 1.8 min on 4 vCPUs (AMD EPYC).", "VASP, r²SCAN+SOC single point with band energies, 4 runs (3 atoms, 7×7×7 k-mesh): from 9.9 min (bands at 35 k-points) to 23 min (bands at 95 k-points) on 4 vCPUs, summing to 60 min.", "BoltzTraP2, band interpolation and Boltzmann transport (3 atoms, 12 bands, 197 irreducible k-points): 25 s on 4 vCPUs (AMD EPYC).", "BoltzTraP2, band interpolation and search for valleys (3 atoms, 12 bands, 197 irreducible k-points): 26 s on 4 vCPUs (AMD EPYC).", "Together these used 4.2 vCPU-hours."]}}